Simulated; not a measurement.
{"formula": "Ba8Zn2Ga", "space_group": "C2/m", "property": "orbital make-up of the electronic states", "method": {"name": "r²SCAN, with Löwdin's projections of the states", "program": "our DFT code", "known_error": "In our tests on 61 crystals, our DFT code and VASP agreed within 0.05 eV on a centre and 1 point on a share nine times in ten, but another choice of orbitals often changes a share by 10 to 60% of itself, and typically moves a centre by 0.1 eV, or by 0.3 for an early metal's d and 0.7 for a metal's p."}, "notes": ["Our DFT code projects the states on free atoms' orbitals, made orthogonal by Löwdin's method, and our own script averages over energy, so counts and shares are approximate.", "A shell's centre is the mean energy of the middle 80% of its filled states, over all its element's atoms, and its marks are the means around their 10% and 90% points. Its count includes its share of the bonds, so a formally empty shell has one too.", "In our tests against measurement (in arXiv:1505.05245 and arXiv:2007.11150), r²SCAN put the d states of Zn and Cd 1.6 to 3.2 eV too high.", "Energies are from the Fermi level, and states are counted down to −17 eV. A shell may have gaps between its marks, so its centre is a mean and needn't be a level. Weight in a distant band can pull a mark far out, and the centre too.", "Densities of states are of both spins, and are converged to about 5%, except beside narrow peaks and in dips. Those at the Fermi level are averaged over about 0.1 eV, so beside a steep edge they take in its tail.", "The rest of the states lies in shells that aren't named, such as most elements' outer s, or in no orbital, as between the atoms. Most metals' empty p shells aren't projected on, so their neighbours' counts and shares take in part of that weight.", "The empty d shell of Ba is projected on for the shares, and not for the counts.", "The d shell of Ba is wide enough to take in part of the neighbours' states, so its weight at the Fermi level can be too high.", "These states are calculated without spin–orbit coupling, which would split Ba 5p.", "The remaining notes are on the crystal's structure and ground state.", "r²SCAN can give a metal moments that are too large, or that the real one lacks, and can choose the wrong order."], "values": {"filled_shells": {"Ba 5p": {"electrons_per_atom": 6.0, "centre_eV": -14.45, "lower_mark_eV": -14.8, "upper_mark_eV": -14.2}, "Zn 3d": {"electrons_per_atom": 10.0, "centre_eV": -7.01, "lower_mark_eV": -7.1, "upper_mark_eV": -7.0}, "Ga 4s": {"electrons_per_atom": 1.7, "centre_eV": -5.45, "lower_mark_eV": -5.8, "upper_mark_eV": -4.1}, "Ga 4p": {"electrons_per_atom": 3.4, "centre_eV": -0.85, "lower_mark_eV": -2.8, "upper_mark_eV": -0.2}}, "states_at_the_fermi_level_per_eV_per_atom": 0.94, "mean_states_per_eV_per_atom_in_ranges_from_the_fermi_level": {"−1.5 to 0 eV": 0.97, "−0.3 to 0 eV": 1.14, "0 to 0.3 eV": 0.87, "0 to 1.5 eV": 1.18}, "shares_at_the_fermi_level_percent": {"Ba 5d": 70, "Ga 4p": 8, "the rest": 22}, "states_at_the_fermi_level_per_eV_per_atom_of_its_element": {"Ba 5d": 0.9, "Zn 3d": 0.004, "Ga 4s": 0.024, "Ga 4p": 0.84}}, "structure": {"cell": {"a": 21.022, "b": 5.938, "c": 8.155, "beta": 105.05}, "sites": [["Ba", "4i", 0.0904, 0, 0.4298], ["Ba", "4i", 0.1654, 0, 0.9625], ["Ba", "4i", 0.2935, 0, 0.6721], ["Ba", "4i", 0.4622, 0, 0.1917], ["Zn", "4i", 0.3079, 0, 0.2789], ["Ga", "2a", 0, 0, 0]], "relaxed_in": "r²SCAN", "starting_structure": "a calculated one from the Alexandria database"}, "ground_state": {"method": "r²SCAN", "program": "our DFT code", "energy_above_hull_meV_per_atom": 46, "magnetic_order": "ferromagnetic"}, "notes_on_the_results": {"notes": ["Within 1.5 eV of the Fermi level the density of states, per eV and atom and averaged over about 0.1 eV, is highest (1.65) at +1.40 eV. Within 1.5 eV of the Fermi level it is lowest (0.49) at the lower end of that range."]}, "run_times": {"this_property": ["Our DFT code, r²SCAN single point with density of states, 6 runs (11 atoms, 1,296-point k-mesh for the density of states, spin-polarised): from 4.7 min (180 k-points) to 15 min (700 k-points) on 16 vCPUs (AMD EPYC), summing to 55 min.", "Our DFT code, r²SCAN single point with density of states, 2 runs (11 atoms, 700 k-points, 1,296-point k-mesh for the density of states, spin-polarised): 22 to 33 min each on 32 vCPUs (Intel Xeon).", "Together these used 44 vCPU-hours.", "Of these, the runs added for the analysis of the shells (methods run: r²SCAN) used 19 vCPU-hours.", "Of these, the runs added for the analysis of the Fermi level (methods run: r²SCAN) used 25 vCPU-hours.", "A calculation may also rest on runs that weren't added for it."]}}